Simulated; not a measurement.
{"formula": "CeInOSe2", "space_group": "P4/nmm", "property": "orbital make-up of the electronic states", "method": {"name": "r²SCAN, with Löwdin's projections of the states", "program": "our DFT code", "known_error": "In our tests on 61 crystals, our DFT code and VASP agreed within 0.05 eV on a centre and 1 point on a share nine times in ten, but another choice of orbitals often changes a share by 10 to 60% of itself, and typically moves a centre by 0.1 eV, or by 0.3 for an early metal's d and 0.7 for a metal's p."}, "notes": ["Our DFT code projects the states on free atoms' orbitals, made orthogonal by Löwdin's method, and our own script averages over energy, so counts and shares are approximate.", "A shell's centre is the mean energy of the middle 80% of its filled states, over all its element's atoms, and its marks are the means around their 10% and 90% points. Its count includes its share of the bonds, so a formally empty shell has one too.", "What a shell has below the lowest energy that is counted, as in the 2s bands of N, O and F, is left out, so its count can be short.", "Energies are from the Fermi level, and states are counted down to −12 eV, or −17 for In 5s. A shell may have gaps between its marks, so its centre is a mean and needn't be a level. Weight in a distant band can pull a mark far out, and the centre too.", "Densities of states are of both spins, and are converged to about 5%, except beside narrow peaks and in dips. Those at the Fermi level are averaged over about 0.1 eV, so beside a steep edge they take in its tail.", "The rest of the states lies in shells that aren't named, such as most elements' outer s, or in no orbital, as between the atoms. Most metals' empty p shells aren't projected on, so their neighbours' counts and shares take in part of that weight.", "The d shell of Ce is wide enough to take in part of the neighbours' states, so its weight in the filled states and at the Fermi level can be too high.", "These states are calculated without spin–orbit coupling, which would split Ce 4f, In 5p and Se 4p.", "The remaining notes are on the crystal's structure and ground state.", "r²SCAN leaves the 4f electron of trivalent Ce at the Fermi level, which can make an insulator a metal. A partly filled 4f shell has several states in r²SCAN, and a calculation can end in one that is up to 0.1 eV per atom above the lowest.", "r²SCAN can give a metal moments that are too large, or that the real one lacks, and can choose the wrong order."], "caution": "The crystal's structure or ground state is in some doubt; see the notes after the results.", "structure": {"origin_choice": 2, "cell": {"a": 4.014, "c": 13.657}, "sites": [["Ce", "2c", 0.25, 0.25, 0.09], ["In", "2c", 0.25, 0.25, 0.611], ["O", "2a", 0.75, 0.25, 0], ["Se", "2c", 0.25, 0.25, 0.4039], ["Se", "2c", 0.25, 0.25, 0.8026]], "relaxed_in": "r²SCAN", "starting_structure": "a calculated one, made by putting other elements into a structure from the Materials Project or the Crystallography Open Database and relaxing it with the learned potential PET-OMat"}, "values": {"filled_shells": {"Ce 5d": {"electrons_per_atom": 1.3, "centre_eV": -4.26, "lower_mark_eV": -5.2, "upper_mark_eV": -2.1}, "Ce 4f": {"electrons_per_atom": 1.1, "centre_eV": -0.91, "lower_mark_eV": -4.1, "upper_mark_eV": 0.0}, "In 5s": {"electrons_per_atom": 1.1, "centre_eV": -6.16, "lower_mark_eV": -11.1, "upper_mark_eV": -1.9}, "In 5p": {"electrons_per_atom": 1.1, "centre_eV": -3.9, "lower_mark_eV": -5.7, "upper_mark_eV": -2.5}, "O 2p": {"electrons_per_atom": 4.7, "centre_eV": -4.36, "lower_mark_eV": -5.1, "upper_mark_eV": -3.0}, "Se 4p": {"electrons_per_atom": 4.5, "centre_eV": -3.02, "lower_mark_eV": -5.8, "upper_mark_eV": -1.7}}, "states_at_the_fermi_level_per_eV_per_atom": 0.62, "mean_states_per_eV_per_atom_in_ranges_from_the_fermi_level": {"−1.5 to 0 eV": 0.16, "−0.3 to 0 eV": 0.66, "0 to 0.3 eV": 0.34, "0 to 1.5 eV": 1.52}, "shares_at_the_fermi_level_percent": {"Ce 4f": 76, "Se 4p": 9, "In 5s": 8, "O 2p": 2, "Ce 5d": 2, "In 5p": 1, "the rest": 1}, "states_at_the_fermi_level_per_eV_per_atom_of_its_element": {"Ce 5d": 0.053, "Ce 4f": 2.36, "In 5s": 0.25, "In 5p": 0.039, "O 2p": 0.064, "Se 4p": 0.15}}, "ground_state": {"method": "r²SCAN", "program": "our DFT code", "energy_above_hull_meV_per_atom": 0, "magnetic_order": "antiferromagnetic", "kind_of_order_is_decided_in_this_method": false}, "notes_on_the_results": {"notes": ["Within 1.5 eV of the Fermi level the density of states, per eV and atom and averaged over about 0.1 eV, is highest (3.69) at +1.30 eV. Unaveraged, it is under 0.002, as in a gap or a very light band, from about −1.18 to −0.48 eV.", "The remaining notes are on the crystal's structure and ground state.", "The magnetic order is undecided, since the lowest states are too close to rank with confidence."]}, "run_times": {"this_property": ["Our DFT code, r²SCAN single point with density of states (40 atoms, 54 k-points, 360-point k-mesh for the density of states, spin-polarised): 21 min on 32 vCPUs (Intel Xeon)."]}}